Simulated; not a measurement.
{"formula": "MgO2", "space_group": "Pa-3", "property": "Bader charges", "method": {"name": "r²SCAN, with Bader's analysis of the density", "program": "our DFT code", "known_error": "In our tests on over 100 crystals, our DFT code's and VASP's mean charges of an element differed by 0.01 e in the median, and by about 0.3 e at most, in perchlorates, where our DFT code's match a calculation with all the electrons."}, "notes": ["A Bader charge is not an oxidation state: in a salt it's usually smaller, and in an alloy it also counts how the atoms share the space.", "Our own script averages the atoms' charges, and gives any maximum of the density on a bond between two like atoms of a non-metal or metalloid to those atoms.", "The remaining notes are on the crystal's structure and ground state.", "The gap in r²SCAN is typically 20 to 30% too narrow, by our tests."], "values": {"mean_charges_e": {"Mg": 1.76, "O": -0.88}, "mean_basin_volumes_Å3": {"Mg": 4.6, "O": 11.8}}, "structure": {"cell": {"a": 4.834}, "sites": [["Mg", "4a", 0, 0, 0], ["O", "8c", 0.4112, 0.4112, 0.4112]], "relaxed_in": "r²SCAN", "starting_structure": "a calculated one from the Materials Project"}, "ground_state": {"method": "r²SCAN", "program": "our DFT code", "energy_above_hull_meV_per_atom": 121, "magnetic_order": "none"}, "run_times": {"this_property": ["Our DFT code, r²SCAN single point with Bader charges (12 atoms, 432 k-points): 7 s on 4 vCPUs (Intel Xeon)."]}}